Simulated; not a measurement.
{"formula": "HgGa4P4Se", "space_group": "R3m", "property": "point defect", "of": {"defect": "interstitial H"}, "method": {"name": "HSE06 supercell at one k-point, with the atoms held where r²SCAN left them after a search in PBEsol, and corrected for its size", "program": "VASP 6.6.1, with our DFT code for the band gap and the permittivities, and pydefect 0.10.1 for the correction", "known_error": "Hydrogen's levels were 0.09 eV from measured ones on average in eight semiconductors."}, "notes": ["Charges from +1 to −1 were calculated, in a supercell of 70 atoms whose images lie 10.3 Å apart. There, at one mean-value k-point, away from Γ, VASP relaxed eleven defect structures with PBEsol, and then, with r²SCAN, the best at each charge that the defect held. A relaxation stops, often at its first step in the second functional, once it is predicted to gain under 4 meV more in the first or 8 meV in the second, and that gain is counted. One that runs out of steps may have up to 50 meV left. The size correction (after Kumagai and Oba) uses a static permittivity of 12.9 to 14.5 by axis.", "Only its likeliest places were calculated, so a lower one may have been missed. Only the nearest neighbours are listed, so longer bonds may be left out.", "The remaining notes are on the crystal's structure and ground state.", "With spin–orbit coupling a gap in r²SCAN is usually too narrow, so it needn't be nearer the real one than the gap without."], "caution": "The crystal's structure or ground state is in some doubt; see the notes after the results.", "values": {"host_band_gap_eV": 1.63, "stable_charges": [1, -1], "transition_levels": [{"charges": "+1/-1", "above_valence_band_eV": 1.25, "below_conduction_band_eV": 0.38}]}, "structure": {"cell": {"a": 3.904, "c": 49.27}, "sites": [["Hg", "3a", 0, 0, 0], ["Ga", "3a", 0, 0, 0.1919], ["Ga", "3a", 0, 0, 0.398], ["Ga", "3a", 0, 0, 0.5885], ["Ga", "3a", 0, 0, 0.795], ["P", "3a", 0, 0, 0.0494], ["P", "3a", 0, 0, 0.2399], ["P", "3a", 0, 0, 0.4461], ["P", "3a", 0, 0, 0.843], ["Se", "3a", 0, 0, 0.6374]], "relaxed_in": "r²SCAN", "starting_structure": "a calculated one, made by putting other elements into a structure from the Materials Project or the Crystallography Open Database and relaxing it with the learned potential PET-OMat"}, "ground_state": {"method": "r²SCAN", "program": "our DFT code", "energy_above_hull_meV_per_atom": 29, "magnetic_order": "none"}, "notes_on_the_results": {"notes": ["VASP then ran HSE06 on two of the defect's structures and on the perfect cell, with the atoms held. Those are the states that were stable in r²SCAN or might become so, and the hybrid hasn't tested any other charge. The valence-band top is the perfect cell's highest level, moved by r²SCAN's step from its k-point to the true top, and the gap of 1.6 eV is HSE06's by our DFT code. These values leave out spin–orbit coupling, which narrows the ground state's gap by 0.11 eV.", "As the Fermi level rises through the gap, the defect's charge goes from +1 to −1. (+1/−1) lies 1.25 eV above the valence-band top and 0.38 eV below the conduction-band bottom. It takes more than one electron at once (negative U), and there the charge 0 lies 0.37 eV higher by a hydrogen-like estimate.", "Counting from the valence-band top, the study from r²SCAN's energies, in the same gap, has (+1/−1) at 1.20 eV.", "At a charge of +1, it has 1 Se at 1.49 Å. At a charge of −1, it has 1 Ga at 1.64 Å.", "The remaining notes are on the crystal's structure and ground state.", "Without spin–orbit coupling, a narrow gap in r²SCAN of a compound of Sb, Te, Hg or Tl can be too wide as well as too narrow."]}, "run_times": {"this_property": ["Our DFT code, r²SCAN single point (10 atoms, 49 k-points): 11 s on 4 vCPUs (AMD EPYC).", "Our DFT code, HSE06 single point with band energies (10 atoms, 100 k-points, bands at 2 k-points): 40 min on 16 vCPUs (AMD EPYC).", "Our DFT code, r²SCAN single point with band energies (10 atoms, 121 k-points, bands at 4 k-points): 13 s on 4 vCPUs (AMD EPYC).", "Our DFT code, r²SCAN DFPT Γ-point phonons, permittivity and Born charges with their ground state (10 atoms, 128 k-points, 1,024-point k-mesh for the density and further k-points of its own for the field's response): 2.3 min on 16 vCPUs (AMD EPYC).", "pydefect, finite-size charge corrections, 13 runs: 2 to 3 s each on 4 vCPUs, summing to 29 s.", "Its runs, timed or not, include those on the perfect crystal, and the semilocal search for the defect's structures."]}}